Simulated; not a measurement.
{"formula": "Pd7Bi2", "space_group": "P4_2/mnm", "property": "electric field gradients and quadrupole couplings", "method": {"name": "r²SCAN", "program": "our DFT code", "known_error": "In our tests on 74 crystals, 83 quadrupole couplings of various elements lay typically 10% from the measured ones, and within 25% four times in five, though small ones can be far off."}, "notes": ["The gradients are for atoms at rest. Vzz is the tensor's principal value of largest size. A coupling is the size of eQVzz/h, for the isotope's tabulated quadrupole moment Q (Stone, IAEA, INDC(NDS)-0833, 2021, and for Bi arXiv:2503.19488). A site's number counts its element's sites in the structure's order. The gradients are calculated with harder PAW data than usual, which can change the gradients at elements other than Bi by about a tenth.", "Spin–orbit coupling is left out, which can move the gradients at and beside Bi. In our tests it moved some heavy elements' by next to nothing, and Bi's in Bi₂Se₃ by over half."], "caution": "Some of these results are doubtful; see the notes after them.", "structure": {"cell": {"a": 8.527, "c": 4.205}, "sites": [["Pd", "2a", 0, 0, 0], ["Pd", "4f", 0.34, 0.34, 0], ["Pd", "8i", 0.0032, 0.337, 0], ["Bi", "4g", 0.3251, 0.6749, 0]], "relaxed_in": "r²SCAN", "starting_structure": "a guess, made by putting other elements into another crystal's structure, and relaxing or resizing it with learned potentials"}, "values": {"sites": {"Pd1": {"Vzz_1e21_V_per_m2": -6.07, "asymmetry": 0.19, "isotope": "105Pd", "quadrupole_coupling_size_MHz": 96.9, "highest_NQR_line_MHz": 28.8}, "Pd2": {"Vzz_1e21_V_per_m2": 3.15, "asymmetry": 0.26, "isotope": "105Pd", "quadrupole_coupling_size_MHz": 50.3, "highest_NQR_line_MHz": 14.9}, "Pd3": {"Vzz_1e21_V_per_m2": 3.79, "asymmetry": 0.42, "isotope": "105Pd", "quadrupole_coupling_size_MHz": 60.4, "highest_NQR_line_MHz": 17.6}, "Bi": {"Vzz_1e21_V_per_m2": 4.62, "asymmetry": 0.29, "Vzz_axis": "along c", "isotope": "209Bi", "quadrupole_coupling_size_MHz": 47.1, "highest_NQR_line_MHz": 7.8}}}, "ground_state": {"method": "r²SCAN", "program": "our DFT code", "energy_above_hull_meV_per_atom": 3, "magnetic_order": "none"}, "notes_on_the_results": {"notes": ["At Bi, a coarser mesh of k-points changes the gradient by 11%.", "By Löwdin's projections, Bi's p orbital along the axis of Vzz holds 1.02 electrons, and the two across it 1.03 each on average. These counts move charge from anions to cations, so they compare only between sites with like neighbours, and to about 0.03 electron. In our tests an imbalance of under 0.2 electron followed the gradient poorly.", "The gradient at Pd1, Pd2 and Pd3 is what is left of large parts that cancel. In our repeats of gradients over 0.3 × 10²¹ V/m² that passed our other checks, our DFT code's and VASP's sizes differed by over a quarter at 3 of 36 sites of Pd and 12 of 55 of Pt.", "At Pd1, Pd2 and Pd3, a coarser mesh of k-points may change the gradient by up to a quarter, or by 0.04 × 10²¹ V/m² where it is small."]}, "run_times": {"this_property": ["Our DFT code, r²SCAN single point with electric field gradients, 2 runs (18 atoms, 800 eV cutoff): 43 s (300 k-points) and 2.0 min (648 k-points) on 16 vCPUs (Intel Xeon).", "Our DFT code, r²SCAN single point (18 atoms, 300 k-points): 30 s on 16 vCPUs (Intel Xeon).", "Together these used 52 vCPU-minutes."]}}